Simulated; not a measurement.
{"formula": "EuCu3Fe4O12", "space_group": "Im-3", "property": "relaxed structure and formation energy", "method": {"name": "r²SCAN+U (U = 2.5 eV on Fe)", "program": "dft", "known_error": "On oxides and halides with a U in our tests, it missed measured formation enthalpies by 0.03 eV per atom and volumes by 1% on average. Its competing phases and elements may have used one too. Put on one zero, their energies agreed within 0.13 meV per atom in nine of ten, but about one magnetic run in fifty ended in another state."}, "notes": ["A learned potential took the relaxation's first steps, and DFT finished it. No distortion of lower symmetry was looked for, except any that an order of spins or orbitals brings, so the crystal may be unstable against one.", "The hull is built from a list of measured and predicted phases of these elements, in the same method. Most of those were relaxed by a learned potential and then loosely by DFT, which in a few left the potential's cell as it was.", "The energies of the metals with a U, and of O₂, F₂ and Cl₂, each have a shift that is fitted to measured formation enthalpies.", "The measured crystal that matches it was made under high pressure, and may be only metastable at normal pressure.", "Our list of phases has no other structure of this formula, so none was compared.", "r²SCAN puts Eu's filled 4f levels too high, which narrows the gap of a compound of divalent Eu or closes it, and its volume can be 5% too small. It also binds trivalent Eu too weakly, by about 0.6 eV for each Eu atom beyond its usual error, in our test against measurement. r²SCAN binds monovalent Cu in oxides too weakly against divalent Cu and the metal, by about 0.1 eV for each Cu atom in our test against measurement. So it makes Cu₂O unstable against CuO and Cu, though the real one is stable.", "Its gap is called direct or indirect in the zone of the magnetic cell, which is twice as large as the crystal's primitive cell and folds its bands.", "Beside the open 4f shell of trivalent Ce, Eu or Yb, the gap in r²SCAN+U usually opens at the 4f levels, and was 4 to 8 times too narrow in our tests on five oxides.", "r²SCAN+U can choose the wrong magnetic order, or give one to a crystal that really has none."], "caution": "Some of these results are doubtful; see the notes after them.", "values": {"formation_energy_eV_per_atom": -1.537, "energy_above_hull_meV_per_atom": 7, "band_gap_eV": 0.12, "gap_is_direct": false, "least_direct_gap_eV": 0.21, "density_g_per_cm3": 6.25, "volume_Å3_per_atom": 10.08, "magnetic_order": "antiferromagnetic", "kind_of_order_is_decided_in_this_method": false, "net_moment_μB_per_formula_unit": 0.0, "dimensions_of_bonding": 3, "is_polar": false, "nearest_neighbours_Å": {"Cu–O": 1.86, "Fe–O": 2.0, "Eu–O": 2.6}, "neighbours": {"Eu": "12 O at 2.60 Å [EuO₁₂ icosahedron]", "Cu": "4 O at 1.86 Å [CuO₄ square, angles 83 to 97°]", "Fe": "6 O at 2.00 Å [FeO₆ octahedron]", "O": "1 Cu at 1.86 Å, 2 Fe at 2.00 Å and 1 Eu at 2.60 Å"}, "shortest_distances_of_other_pairs_Å": {"Eu–Fe": 3.2, "Cu–Fe": 3.2, "Eu–Cu": 3.69, "Cu–Cu": 3.69, "Fe–Fe": 3.69}, "lowest_mixture_of_other_formulas": [{"formula": "Fe2O3", "space_group": "R-3c", "share_of_atoms": 0.5, "formation_energy_eV_per_atom": -1.703, "structure_is_from": "the Materials Project"}, {"formula": "EuCu2O4", "space_group": "I4_1/a", "share_of_atoms": 0.35, "formation_energy_eV_per_atom": -1.729, "structure_is_from": "the Materials Project"}, {"formula": "Cu3O4", "space_group": "P2_1/c", "share_of_atoms": 0.117, "formation_energy_eV_per_atom": -0.753, "structure_is_by_analogy": true}, {"formula": "O2", "share_of_atoms": 0.033}], "energy_above_that_mixture_meV_per_atom": 7}, "measured": ["Measured at 300 K: a = 7.336 Å (Yamada et al., Inorganic Chemistry, 2013; COD 4336926). That crystal was made under high pressure. The relaxed volume is 2.1% larger. In the measured cell, the relaxed fractional coordinates put every atom within 0.10 Å of its measured place. One Cu atom's 4 nearest O in the measured crystal lie at a mean of 1.94 Å, and in the relaxed one the same atoms lie at a mean of 1.86 Å. Either the calculation or the measurement may be at fault, since published coordinates are often much less sure than the cell.", "Measured: band gap 0.12 eV (A-site ordered quadruple perovskite, low-temperature antiferromagnetic insulator, ceramic, infrared reflectivity).", "Measured: volume 10.02 Å³/atom (100 K, diffraction)."], "structure": {"cell": {"a": 7.387}, "sites": [["Eu", "2a", 0, 0, 0], ["Cu", "6b", 0, 0.5, 0.5], ["Fe", "8c", 0.25, 0.25, 0.25], ["O", "24g", 0, 0.166, 0.3108]], "relaxed_in": "r²SCAN+U (U = 2.5 eV on Fe)", "before_relaxation": {"source": "a measured one from the Crystallography Open Database", "space_group": "Im-3", "cell": {"a": 7.336}, "sites": [["Eu", "2a", 0, 0, 0], ["Cu", "6b", 0, 0.5, 0.5], ["Fe", "8c", 0.25, 0.25, 0.25], ["O", "24g", 0, 0.176, 0.3035]]}}, "notes_on_the_results": {"notes": ["Through its 12 O, Eu shares faces with 8 Fe, and edges with 6 Cu. Through its 4 O, Cu shares edges with 2 Eu, and corners with 8 Fe. Through its 6 O, Fe shares faces with 2 Eu, and corners with 6 Cu and 6 Fe (Fe–O–Fe 135°).", "The formation energy is relative to distorted bcc Eu (antiferromagnetic in r²SCAN), fcc Cu, Fe's fitted energy and O₂'s fitted energy.", "Its Eu has a moment of about 6 μB, which marks it as trivalent, or nearly so. The real trivalent ion has no moment in its ground state, since its orbital moment, which is left out here, cancels its spin. r²SCAN+U also puts its one empty majority-spin 4f level at or just above the Fermi level, which closes any real gap or makes it far too narrow.", "The magnetic order is undecided, since the states that were compared may fill their orbitals differently.", "A distortion to a lower symmetry shifts atoms by up to 0.02 Å, which is averaged out in the structure that is given. Before that averaging, Eu has 12 O (3 at 2.58, 3 at 2.59 and 6 at 2.62 Å).", "Occupations of the d shells' natural orbitals, out of 1 for each spin, with U = 2.5 eV on Fe: Fe, majority 1.00, 0.99 × 2, 0.98 × 2 and minority 0.28, 0.27, 0.11, 0.09 × 2.", "The electrons with a U may settle in several states, and this is the lowest that a search found in this cell."]}, "run_times": {"relaxation_and_ground_state": ["r²SCAN+U single point, 8 runs (20 atoms, spin-polarised): from 34 s (5×5×5 k-mesh, light settings) to 54 s (6×6×6 k-mesh, light settings) on 4 vCPUs (AMD EPYC), summing to 5.4 min.", "r²SCAN+U single point, 6 runs (spin-polarised): from 26 s (20 atoms, 5×5×5 k-mesh, light settings) to 1.7 min (40 atoms, 250 k-points) on 16 vCPUs (AMD EPYC), summing to 5.0 min.", "r²SCAN+U search for the lowest filling of the orbitals, 3 runs (spin-polarised, light settings): from 1.9 min (40 atoms, 2×2×2 k-mesh) to 7.5 min (20 atoms, 3×3×3 k-mesh) on 4 vCPUs (AMD EPYC), summing to 16 min.", "r²SCAN+U relaxation, 3 runs (spin-polarised): from 71 s (20 atoms, 6×6×6 k-mesh, 5 steps) to 2.3 min (20 atoms, 6×6×6 k-mesh, 7 steps) on 16 vCPUs (AMD EPYC), summing to 5.7 min.", "r²SCAN+U single point, 27 runs (spin-polarised, light settings): from 12 s (20 atoms, 5×5×5 k-mesh) to 49 s (40 atoms, 108 k-points) on 16 vCPUs (AMD EPYC), summing to 11 min.", "r²SCAN+U relaxation, 6 runs (spin-polarised): from 40 s (20 atoms, 6×6×6 k-mesh, 7 steps) to 1.7 min (40 atoms, 108 k-points, 6 steps) on 16 vCPUs (AMD EPYC), summing to 6.1 min.", "r²SCAN+U single point with band energies, 2 runs (40 atoms, 108 k-points, spin-polarised): 58 s (bands at 6 k-points) and 2.2 min (bands at 63 k-points) on 16 vCPUs (AMD EPYC).", "Together these used 9.6 vCPU-hours."]}}